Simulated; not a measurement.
{"material": "amorphous Ge₂₅Ga₂₂Te₅₃", "nominal_atomic_percent": {"Ga": 22.0, "Ge": 25.0, "Te": 53.0}, "how_its_cells_were_made": "A learned potential (a NEP) cooled 6 melts of about 100 atoms (starting temperature 1200 K) at 0.7 K/ps, under 0.3 GPa, and another, PET-MAD, annealed them. VASP, in r²SCAN+rVV10 without spin, then relaxed each glass's atoms and volume at 0 K. The melts were cooled under a load, which was chosen to bring six trial glasses near their measured densities. So fast a quench leaves more disorder than a real glass has, and the composition may really crystallise or unmix.", "cell": "Number 5 of 6. One cell's values scatter about the glass's.", "atoms_in_the_cell": {"Ga": 22, "Ge": 25, "Te": 53}, "structure": {"method": "A learned potential's quench, last relaxed in r²SCAN+rVV10 by our DFT code.", "cubic_cell_side_angstrom": 14.642, "positions_angstrom": {"Ga": [[10.26, 3.48, 11.9], [1.93, 13.43, 10.36], [2.7, 9.6, 8.61], [10.7, 1.3, 8.58], [2.3, 2.3, 8.74], [0.6, 12.13, 6.83], [14.36, 14.39, 6.95], [13.34, 5.88, 2.55], [2.59, 2.82, 12.86], [12.03, 3.83, 5.56], [4.11, 13.26, 1.6], [9.4, 1.5, 0.67], [10.59, 5.07, 8.32], [0.66, 11.88, 14.35], [11.62, 11.55, 6.81], [12.43, 8.94, 14.09], [2.93, 14.58, 5.19], [9.25, 13.49, 2.36], [12.66, 3.6, 0.02], [13.21, 0.84, 2.27], [2.84, 2.35, 2.32], [4.46, 6.21, 3.26]], "Ge": [[7.57, 1.71, 10.53], [8.83, 9.1, 1.58], [7.8, 7.5, 3.3], [8.28, 13.77, 8.02], [7.06, 7.16, 6.71], [6.38, 2.74, 12.75], [11.34, 12.19, 1.89], [8.38, 11.12, 8.4], [9.19, 6.98, 5.36], [1.87, 13.47, 12.84], [4.19, 13.64, 9.21], [11.09, 8.64, 10.44], [3.93, 9.99, 0.71], [3.32, 5.82, 6.5], [11.88, 2.52, 3.48], [11.53, 8.09, 5.75], [3.85, 5.15, 10.25], [6.21, 10.92, 12.49], [7.42, 10.88, 0.37], [0.94, 0.87, 1.59], [1.49, 7.31, 0.36], [7.91, 12.28, 4.16], [5.71, 9.74, 10.25], [8.91, 8.15, 11.87], [3.92, 5.83, 13.96]], "Te": [[7.85, 14.13, 0.24], [4.66, 0.63, 3.26], [0.77, 11.25, 9.38], [2.88, 8.25, 2.53], [11.06, 4.64, 2.0], [9.45, 4.45, 5.92], [0.71, 1.35, 5.09], [12.55, 4.54, 12.29], [4.28, 3.21, 0.22], [2.24, 8.33, 6.44], [8.93, 5.0, 10.26], [3.98, 2.07, 10.79], [0.25, 4.18, 1.29], [5.67, 8.35, 4.81], [12.51, 3.23, 8.17], [4.32, 13.76, 13.67], [1.52, 12.81, 2.06], [10.95, 9.83, 2.94], [13.45, 6.06, 5.19], [10.13, 0.86, 11.17], [11.9, 1.02, 14.58], [4.82, 11.19, 8.12], [0.67, 1.13, 13.47], [11.63, 14.29, 6.68], [12.57, 11.66, 14.13], [9.42, 1.44, 3.33], [2.83, 12.0, 5.47], [6.66, 5.47, 2.12], [9.22, 10.58, 5.85], [3.65, 8.11, 10.57], [8.65, 3.66, 14.04], [7.71, 8.48, 8.95], [1.81, 5.23, 12.23], [1.55, 4.71, 8.21], [6.79, 13.87, 5.84], [13.4, 8.64, 11.69], [12.07, 7.26, 8.33], [0.29, 0.71, 9.45], [5.75, 11.32, 2.67], [8.9, 10.82, 12.3], [6.62, 13.75, 10.3], [5.94, 8.68, 14.1], [5.69, 5.21, 7.75], [12.99, 13.22, 3.55], [13.9, 8.31, 1.58], [5.97, 5.37, 12.16], [10.94, 11.16, 9.38], [13.66, 10.33, 5.79], [10.16, 7.6, 14.37], [8.2, 1.9, 7.92], [1.86, 9.68, 13.5], [2.86, 4.32, 4.15], [4.18, 0.99, 7.36]]}}, "density": {"method": "The volume that VASP's r²SCAN+rVV10 gave after the learned potential's quench.", "known_error": "It was about 4% under the measured density in 32 chalcogenide glasses and films.", "g_per_cm3": 5.35}, "thermal_conductivity": {"method": "Calculated by the harmonic theory of Allen and Feldman, in r²SCAN+rVV10 without spin, by our plane-wave PAW DFT code. That relaxed the cell's atoms again at its volume, to 0.003 eV/Å, and found its force constants by perturbation theory, at 420 eV and Γ. They were interpolated to 4×4×4 wavevectors, with the long-ranged forces of the Born charges. A mode's diffusivity sums its couplings to the others by the heat flux, and we gave that sum's delta function a Gaussian's standard deviation of 0.37 meV, which is four spacings of the lower half of the modes. The modes have Bose–Einstein statistics, and the structure is frozen at every temperature. Anharmonicity, the long free paths of sound waves, any electrons' heat and a film's interfaces are left out.", "known_error": "It usually reads low, and it failed its check on changes. For about 35 chalcogenide glasses and films at room temperature, it gave a median of about 0.75 of the measured value, and 0.6 to 1.15 for eight in ten. Most bulk selenides read about 0.7, as did Ge₂Sb₂Te₅, the best-measured film, while one laboratory's films and two Te-rich glasses mostly read high. It followed the changes among bulk Ge–Ga–Se glasses, but among like tellurides it did worse than assuming none. Other temperatures are unchecked, and many such glasses soften or crystallise below 600 K.", "at_300_k_w_per_m_k": 0.168, "along_x_y_and_z_at_300_k_w_per_m_k": [0.145, 0.168, 0.192], "by_temperature_w_per_m_k": {"100 K": 0.154, "150 K": 0.162, "200 K": 0.165, "250 K": 0.167, "300 K": 0.168, "400 K": 0.169, "500 K": 0.169, "600 K": 0.17}}, "dielectric_response": {"method": "Perturbation theory in r²SCAN+rVV10 by our DFT code, on one shifted k-point, with the ions' part from the harmonic modes at Γ. One soft mode can dominate that part in a cell.", "known_error": "These weren't checked against measurements, and defect levels in a quenched cell's gap can inflate them. In 99 chalcogenide cells the electronic constant was a median 6% above that of a method in VASP, and the static one 9%. In this cell, the program warned that the k-points may be too few for this response.", "electronic_dielectric_constant": 15.2, "static_dielectric_constant": 23.9, "mean_born_charges_e": {"Ga": 2.41, "Ge": 1.88, "Te": -1.88}}, "run_times": ["r²SCAN+rVV10 relaxation, perturbation theory with a field and Allen–Feldman sums in our DFT code (100 atoms): 3,724 s on 16 vCPUs (AMD EPYC)."]}